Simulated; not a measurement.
{"formula": "CsSb(PO4)2", "space_group": "P-3", "property": "surface energy and band edges", "of": {"face": "(1 0 -1 1)", "termination": "half a plane of Cs, with O at 0.10 Å beneath it as cut"}, "method": {"name": "r²SCAN on a slab, with HSE06 for the band edges that are marked so", "program": "dft", "known_error": "In our tests on ten faces, ionisation energies were on average 0.4 eV off in HSE06 and 0.8 in r²SCAN, and up to 1.1 and 1.7 too low (MgO), and seven faces' affinities 0.3 and 0.4 eV off on average, and up to 0.9 and 1.2; the surface energy is untested."}, "notes": ["The band edges are the crystal's own, and leave out the face's states in the gap.", "The cut leaves half of one plane on each side, and a face that ends in a whole plane can have very different values.", "The cut breaks 6.1 Cs–O (3.14 Å) and 4.1 P–O (1.56 Å) bonds per nm², for the two new faces together.", "The slab is bare and stoichiometric. A learned potential (PET-OMat) chose its cut and starting positions, from which r²SCAN relaxed it, with its middle held. A reconstruction may have been missed.", "The values leave out spin–orbit coupling.", "The remaining notes are on the crystal's structure and ground state.", "The gap in r²SCAN is typically 20 to 30% too narrow, by our tests."], "caution": "Some of these results are doubtful; see the notes after them.", "structure": {"cell": {"a": 4.851, "c": 9.269}, "sites": [["Cs", "1a", 0, 0, 0], ["Sb", "1b", 0, 0, 0.5], ["P", "2d", "1/3", "2/3", 0.3123], ["O", "2d", "1/3", "2/3", 0.1528], ["O", "6g", 0.0551, 0.3498, 0.3745]], "relaxed_in": "r²SCAN", "starting_structure": "a measured one from the Crystallography Open Database", "slab": {"atoms": 120, "thickness_A": 19.1, "surface_cell": {"a": 9.7, "b": 10.46, "gamma": 76.6}}}, "values": {"surface_energy_J_per_m2": 0.54, "ionisation_energy_eV": 7.71, "electron_affinity_eV": 3.61, "ionisation_energy_hse06_eV": 8.58, "electron_affinity_hse06_eV": 3.34, "gap_at_face_eV": 3.38, "filled_surface_states_above_valence_top_eV": 0.57, "empty_surface_states_below_conduction_bottom_eV": 0.15, "tensile_surface_stress_averaged_over_directions_N_per_m": 0.9, "outer_atoms_move_out_from_slab_middle_A": {"Cs": 0.0}}, "ground_state": {"method": "r²SCAN", "program": "dft", "energy_above_hull_meV_per_atom": 0, "magnetic_order": "none"}, "notes_on_the_results": {"notes": ["Relaxing forms new P–O bonds of 1.61 Å in place of severed ones.", "It moves O atoms by up to 1.9 Å, so the values are of a face that has rearranged, and may no longer end as it was cut."]}, "run_times": {"this_property": ["The learned potential PET-OMat, first guess at the structure, which DFT may not use (12 atoms): 9 s on 4 vCPUs (Intel Xeon).", "The learned potential PET-OMat, screening and relaxations of candidate slabs, 3 runs (at most 128 atoms): from 3.7 min (1 face) to 14 min (14 faces) on 16 vCPUs (AMD EPYC), summing to 21 min.", "r²SCAN relaxation in a fixed cell, 6 runs (cell with vacuum): from 40 s (72 atoms, 8 k-points, 3 steps) to 2.2 min (120 atoms, 4 k-points, 8 steps) on 16 vCPUs (Intel Xeon), summing to 7.1 min.", "r²SCAN single point, 11 runs: from 13 s (24 atoms, 42 k-points) to 1.7 min (120 atoms, 6 k-points, cell with vacuum) on 16 vCPUs (Intel Xeon), summing to 6.9 min.", "r²SCAN single point (12 atoms, 90 k-points): 14 s on 4 vCPUs (Intel Xeon).", "r²SCAN single point with band energies, 3 runs (cell with vacuum): from 56 s (72 atoms, 15 k-points, bands at 29 k-points) to 2.5 min (120 atoms, 6 k-points, bands at 14 k-points) on 16 vCPUs (Intel Xeon), summing to 4.6 min.", "r²SCAN single point with band energies, 2 runs (12 atoms, bands at 1 k-point): 6 s (32 k-points) and 6 s (48 k-points) on 4 vCPUs (Intel Xeon).", "HSE06 single point with band energies (12 atoms, 32 k-points, bands at 1 k-point): 11 s on 16 vCPUs (AMD EPYC).", "HSE06 single point, 3 runs (cell with vacuum): from 72 s (36 atoms, 6 k-points) to 2.1 min (72 atoms, 4 k-points) on 16 vCPUs (Intel Xeon), summing to 5.0 min.", "Together these used 12 vCPU-hours.", "These runs were for 3 cuts of its faces together."]}}